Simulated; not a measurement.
{"formula": "Y10In3As3", "space_group": "P-62m", "property": "relaxed structure and formation energy", "method": {"name": "r²SCAN", "program": "dft", "known_error": "On alloys and other crystals with few anions or none in our tests, it missed measured formation enthalpies by 0.05 eV per atom and volumes by 1.5% on average. Its competing phases and elements may have used any of our builds. Put on one zero, their energies agreed within 0.13 meV per atom in nine of ten, but about one magnetic run in fifty ended in another state."}, "notes": ["A learned potential took the relaxation's first steps, and DFT finished it. No distortion of lower symmetry was looked for, except any that an order of spins or orbitals brings, so the crystal may be unstable against one.", "The hull is built from a list of measured and predicted phases of these elements, in the same method. Most of those were relaxed by a learned potential and then loosely by DFT, which in a few left the potential's cell as it was.", "In our tests the cohesive energies of 22 transition metals missed by 0.4 eV per atom on average, and a compound carries its elements' errors in proportion.", "The states at the Fermi level are averaged over about 0.1 eV.", "A label such as Y1 counts that element's sites, in the structure's order.", "Our list of phases has no other structure of this formula, so none was compared."], "caution": "Some of these results are doubtful; see the notes after them.", "structure": {"cell": {"a": 8.71, "c": 6.512}, "sites": [["Y", "3f", 0.2388, 0, 0], ["Y", "3g", 0.7575, 0, 0.5], ["Y", "4h", "1/3", "2/3", 0.2547], ["In", "3f", 0.6028, 0, 0], ["As", "3g", 0.3877, 0, 0.5]], "relaxed_in": "r²SCAN", "before_relaxation": {"source": "a guess, made by putting other elements into a known structure and scaling its cell", "space_group": "P-62m", "cell": {"a": 8.689, "c": 6.356}, "sites": [["Y", "3f", 0.2373, 0, 0], ["Y", "3g", 0.7615, 0, 0.5], ["Y", "4h", "1/3", "2/3", 0.2478], ["In", "3f", 0.6042, 0, 0], ["As", "3g", 0.3945, 0, 0.5]]}}, "values": {"formation_energy_eV_per_atom": -0.889, "energy_above_hull_meV_per_atom": 71, "cohesive_energy_eV_per_atom": 4.45, "band_gap_eV": 0.0, "states_at_fermi_level_per_eV_per_atom": 0.35, "unenhanced_sommerfeld_coefficient_mJ_per_K2_per_mol_of_atoms": 0.82, "density_g_per_cm3": 5.66, "volume_Å3_per_atom": 26.74, "magnetic_order": "ferromagnetic", "kind_of_order_is_decided_in_this_method": false, "net_moment_μB_per_formula_unit": 1.58, "dimensions_of_bonding": 3, "is_polar": false, "nearest_neighbours_Å": {"Y–As": 2.96, "Y–In": 3.02}, "neighbours": {"Y1": "3 In (2 at 3.02 and 1 at 3.17 Å), 2 As at 3.50 Å and 10 Y (2 at 3.60, 4 at 3.77 and 4 at 3.87 Å)", "Y2": "3 As (2 at 2.96 and 1 at 3.22 Å), 2 In at 3.52 Å and 10 Y (2 at 3.66, 4 at 3.73 and 4 at 3.87 Å)", "Y3": "3 As at 3.14 Å, 3 In at 3.14 Å and 8 Y (2 at 3.19 to 3.32 and 6 at 3.73 to 3.77 Å)", "In": "9 Y at 3.02 to 3.52 Å", "As": "9 Y at 2.96 to 3.50 Å"}, "lowest_mixture_of_other_formulas": [{"formula": "Y2In", "space_group": "P6_3/mmc", "share_of_atoms": 0.562, "formation_energy_eV_per_atom": -0.495, "structure_is_from": "the Materials Project"}, {"formula": "YAs", "space_group": "Fm-3m", "share_of_atoms": 0.375, "formation_energy_eV_per_atom": -1.816, "structure_is_from": "the Materials Project"}, {"formula": "Y", "share_of_atoms": 0.062}], "energy_above_that_mixture_meV_per_atom": 71}, "notes_on_the_results": {"notes": ["Through its 2 As, Y1 shares corners with 16 Y (Y–As–Y 69 to 137°). Through its 3 As, Y2 shares edges with 4 Y, and corners with 16 Y (Y–As–Y 73 to 142°). Through its 3 As, Y3 shares a face with 1 Y, edges with 3 Y, and corners with 15 Y (Y–As–Y 69 to 144°). That count leaves out In.", "The formation energy is relative to hcp Y (ferromagnetic in r²SCAN, unlike the real metal; the moments lower that metal by about 40 meV per Y atom), tetragonal In and black As (not its usual form).", "The magnetic order is undecided, since a rougher run with opposed spins, which are slight within the atomic spheres, ended near or below parallel spins and wasn't followed up. DFT often gives a metal weak moments that the real one lacks, so this one's may not be real."]}, "run_times": {"relaxation_and_ground_state": ["The learned potential PET-MAD, first guess at the structure, which DFT may not use (16 atoms): 11 s on 4 vCPUs (AMD EPYC).", "r²SCAN single point, 7 runs (16 atoms): from 21 s (96 k-points, light settings) to 1.7 min (96 k-points, spin-polarised, light settings) on 4 vCPUs, summing to 6.1 min.", "r²SCAN single point, 5 runs (spin-polarised): from 18 s (32 atoms, 48 k-points, light settings) to 40 s (16 atoms, 288 k-points) on 16 vCPUs (AMD EPYC), summing to 2.2 min.", "r²SCAN relaxation, 2 runs (16 atoms, 150 k-points): 16 s (4 steps) and 36 s (spin-polarised, 5 steps) on 16 vCPUs (AMD EPYC).", "r²SCAN single point with band energies (16 atoms, 288 k-points, bands at 68 k-points, spin-polarised): 59 s on 16 vCPUs (AMD EPYC).", "Together these used 91 vCPU-minutes."]}}